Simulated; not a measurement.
{"series": "Sb on Ga's site in GaP, at each charge, as a scatterer of heat", "what_changes": "the charge", "about": "These values are gathered from the members' own records, and the series may have further members that aren't given here. A pair of members is compared in the methods that have both. The methods disagree on it if two put it in opposite orders, each by more than any stated margin, and it's otherwise too close to tell if one is within that margin. Signs are counted likewise. A percentage is null where the mean size is within the margin. Agreement between methods doesn't show that they're right.", "quantities": [{"quantity": "the thermal resistivity that 1e20 defects per cm³ add at 300 K, in m K/kW", "methods_and_checks": ["Each value is from VASP's force constants in that method, our T-matrix for one defect, and phono3py's Boltzmann equation, with our own sum over the three lowest branches. HSE06 and PBEsol take part of their force constants from r²SCAN, so the three aren't independent. Scattering by free carriers is left out, and for dopants that give them the measured added resistivity is typically four times r²SCAN's. For other impurities r²SCAN's is typically off by a factor of 1.6, either way. Both missed our pass mark of 1.5. Defects nearly always lower the conductivity, so the tally of signs says little here."], "members": [{"member": "a charge of +2", "r²SCAN": 7.73, "HSE06": 6.85, "PBEsol": 7.95}, {"member": "a charge of 0", "note": "It's rough in every method, for a reason that its own record gives.", "r²SCAN": 38.3, "HSE06": 40.6, "PBEsol": 33.8}], "agreement": {"all methods": {"on_each_member's_sign": {"agree": 2, "disagree": 0}, "on_each_pair's_order": {"agree": 1, "disagree": 0}}, "HSE06 against r²SCAN": {"on_each_member's_sign": {"agree": 2, "disagree": 0}, "on_each_pair's_order": {"agree": 1, "disagree": 0}, "mean_difference": 0.71, "mean_absolute_difference_as_percent_of_the_mean_size": 6.9, "mean_absolute_difference_in_changes_between_members_as_percent_of_their_mean_size": 10.4}, "PBEsol against r²SCAN": {"on_each_member's_sign": {"agree": 2, "disagree": 0}, "on_each_pair's_order": {"agree": 1, "disagree": 0}, "mean_difference": -2.14, "mean_absolute_difference_as_percent_of_the_mean_size": 10.3, "mean_absolute_difference_in_changes_between_members_as_percent_of_their_mean_size": 15.4}}}, {"quantity": "the fall in the conductivity, as a mean over directions, at 300 K with 1e20 defects per cm³, in per cent", "methods_and_checks": ["Each value is from VASP's force constants in that method, our T-matrix for one defect, and phono3py's Boltzmann equation, with our own sum over the three lowest branches. HSE06 and PBEsol take part of their force constants from r²SCAN, so the three aren't independent. Scattering by free carriers is left out, and for dopants that give them the measured added resistivity is typically four times r²SCAN's. For other impurities r²SCAN's is typically off by a factor of 1.6, either way. Both missed our pass mark of 1.5. Defects nearly always lower the conductivity, so the tally of signs says little here."], "members": [{"member": "a charge of +2", "r²SCAN": 44.2, "HSE06": 43.7, "PBEsol": 43.9}, {"member": "a charge of 0", "note": "It's rough in every method, for a reason that its own record gives.", "r²SCAN": 79.7, "HSE06": 82.1, "PBEsol": 76.8}], "agreement": {"margin": 1.0, "all methods": {"on_each_member's_sign": {"agree": 2, "disagree": 0}, "on_each_pair's_order": {"agree": 1, "disagree": 0}}, "HSE06 against r²SCAN": {"on_each_member's_sign": {"agree": 2, "disagree": 0}, "on_each_pair's_order": {"agree": 1, "disagree": 0}, "mean_difference": 0.95, "mean_absolute_difference_as_percent_of_the_mean_size": 2.3, "mean_absolute_difference_in_changes_between_members_as_percent_of_their_mean_size": 8.2}, "PBEsol against r²SCAN": {"on_each_member's_sign": {"agree": 2, "disagree": 0}, "on_each_pair's_order": {"agree": 1, "disagree": 0}, "mean_difference": -1.6, "mean_absolute_difference_as_percent_of_the_mean_size": 2.6, "mean_absolute_difference_in_changes_between_members_as_percent_of_their_mean_size": 7.3}}}, {"quantity": "the guest's mean stiffness against being moved alone, as a change in per cent from that of the atom that it replaces", "methods_and_checks": ["Each value is from VASP's force constants in that method, our T-matrix for one defect, and phono3py's Boltzmann equation, with our own sum over the three lowest branches. HSE06 and PBEsol take part of their force constants from r²SCAN, so the three aren't independent. Scattering by free carriers is left out, and for dopants that give them the measured added resistivity is typically four times r²SCAN's. For other impurities r²SCAN's is typically off by a factor of 1.6, either way. Both missed our pass mark of 1.5."], "members": [{"member": "a charge of +2", "r²SCAN": 23.0, "HSE06": 28.0, "PBEsol": 20.0}, {"member": "a charge of 0", "note": "It's rough in every method, for a reason that its own record gives.", "r²SCAN": -17.0, "HSE06": -16.0, "PBEsol": -16.0}], "agreement": {"margin": 2.0, "all methods": {"on_each_member's_sign": {"agree": 2, "disagree": 0}, "on_each_pair's_order": {"agree": 1, "disagree": 0}}, "HSE06 against r²SCAN": {"on_each_member's_sign": {"agree": 2, "disagree": 0}, "on_each_pair's_order": {"agree": 1, "disagree": 0}, "mean_difference": 3.0, "mean_absolute_difference_as_percent_of_the_mean_size": 15.0, "mean_absolute_difference_in_changes_between_members_as_percent_of_their_mean_size": 10.0}, "PBEsol against r²SCAN": {"on_each_member's_sign": {"agree": 2, "disagree": 0}, "on_each_pair's_order": {"agree": 1, "disagree": 0}, "mean_difference": -1.0, "mean_absolute_difference_as_percent_of_the_mean_size": 10.0, "mean_absolute_difference_in_changes_between_members_as_percent_of_their_mean_size": 10.0}}}]}